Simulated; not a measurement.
{"subject": "A substitution in water: the P–F bond of O=[PH:1]([O-])[F:2], attacked in water by H₃O⁺ (hydrolysis), with 3 further water molecules", "context": "The etchant is met in acid baths. Clusters and etchants are crossed systematically, so this needn't be a workable etch, and one step's rate isn't a film's etch rate.", "cluster_smiles": "O=[PH:1]([O-])[F:2]", "etchant_smiles": "[OH3+:3]", "numbered_atoms": "1 is the centre, 2 leaves it, and 3 or an atom like it attacks. Protons on N, O, S and halogens are free to move, so the names are of the starting forms.", "total_charge": 0, "method": {"search": "A learned potential (OrbMol-v2), with a correction for the solvent that we fitted to DFT, searched at random for the complexes, intermediates and saddles, with protons passing directly or by way of the other molecules. It kept only paths on which the named etchant breaks the named bond, though a water may bind the centre too, and which leave the cluster's other bonds whole. So an attack by another of the molecules, on another bond or on a capping group may be faster. Most of that search ran on a quicker network that we taught to copy the potential, which then refined the lowest. All structures are closed shells, so no path by way of radicals, or of the solid's own electrons and holes, was searched.", "structures_and_vibrations": "B3LYP-D4 in PySCF, in a C-PCM continuum of water with SMD's radii (but at least 2 Å for metals), then converged the lowest candidates, followed each saddle downhill to both its ends by relaxations in short steps, and gave the vibrations, by differences of its forces. Its basis is def2-SVP on H to F, and def2-TZVP on heavier atoms without the main groups' f functions, with diffuse functions on N, chalcogens and halogens. Every structure, vibration and energy here is from DFT or beyond. ", "energies": "Final energies are single points by PySCF, in the def2-TZVPD basis with density fitting, in SMD's continuum of water at 25 °C, with SMD18's radii for Br and I and at least 2 Å for each metal. Elements past Kr have def2's scalar-relativistic core potentials, and there is no other relativity, no spin–orbit coupling and no counterpoise correction. The second continuum is C-PCM, with 1.2 times the van der Waals radii (1.32 Å for H, and at least 2.4 Å for metals) and no surface tensions. The values in a vacuum are on the same structures. There most ions with two or more negative charges don't bind their last electrons, which only the basis holds in. CCSD(T) is a composite estimate of its basis limit in a vacuum, with ωB97M-V's solvation energy added: Hartree–Fock in quadruple zeta, MP2's correlation extrapolated from triple and quadruple zeta (both by PySCF), and Psi4's DLPNO-CCSD(T) less its local MP2 in triple zeta, with its normal cut-offs, but for a tight one on pairs and looser ones on triples. The bases are jun-cc-pV(n+d)Z for H, B to F and Al to Cl, cc-pwCVnZ for the d block, and aug-cc-pwCVnZ less its highest diffuse shell for the heavier p block, with core potentials from Cu on. The d block's outer cores and the heavier p block's d shells are correlated, and other cores are frozen. On 14 small reactions of ours, the local approximation was 0.014 eV (0.6% of their mean size) from canonical CCSD(T) on average, and at most 0.04 eV (3%), and bound every complex a little too weakly.", "charges_and_bond_orders": "Charges, Wiberg's bond orders (both in intrinsic atomic orbitals) and frontier levels are ωB97M-V's in SMD. Atoms are numbered by their lines in that point's own structure, and angles are in degrees.", "free_energies": "A free energy adds to each method's energy the zero-point and thermal terms of a rigid rotor and harmonic oscillator, with Grimme's free-rotor entropy for soft modes, at 1 mol/L. Each state is the lowest arrangement that was found for it, with no symmetry number or entropy of conformers, so values are for one bond. Changes of conformer and of hydrogen bonds, the moves of protons away from an intermediate's centre or within the reactants' and products' complexes, and a metal's uptake of water are all taken to be fast.", "barriers_and_rates": "The barrier is the largest rise in free energy along the path, from the separate reactants, their complex, or any intermediate that is reached before that rise's top. B3LYP-D4, with estimated thermal terms, judges which minima off the path are so reached. But where such a minimum seemed deep enough to raise the barrier, and its way in lay within about 30 kJ/mol of that top, ωB97M-V at 25 °C settles it for all methods. Every method's barrier is along the path that is lowest by ωB97M-V, which needn't be its own lowest. Rates are Eyring's, with no tunnelling or recrossing. The continuum is that of pure water at 25 °C at every temperature, which is a rough stand-in for a hot or concentrated bath, and its own entropy is counted in the energy. Bringing molecules together costs a gas's entropy here, so a barrier from the separate reactants probably grows too fast with temperature, by roughly 15 kJ/mol in 100 K, and these rates give no reliable activation energy."}, "known_errors": "These calculations missed their check against measurements, in every method. On 31 measured rates of molecules in water, ωB97M-V's barriers are 13 kJ/mol (17%) off on average, which is over a hundredfold in rate. It orders 49 of 53 clearly different pairs of molecules' rates rightly, but its differences are about as far off as the measured ones are large. Against 19 etch rates of Si, Ge and their compounds, each taken as one site's barrier, it's 27 kJ/mol (30%) off, and orders only 16 of 21 clear pairs rightly, so it doesn't predict selectivities. Its 22 activation energies are 30 kJ/mol (51%) too low on average. No molecule tested an oxidation, fluoride's attack on Si, or any bond of Si or Ge but Si–O, and nothing tested HfO₂, ZrO₂, a low-k film or any III–V compound but AlN. H₃O⁺ has to stay beside the bond, and one of its own few waters attacks, so its barrier is probably higher than in a bath. Water's own path also runs in such a bath, so a barrier above water's doesn't mean that this etchant slows the step. In our own tests, three new searches in place of the one, with an earlier and less thorough way of following them up, moved 102 barriers by 4 kJ/mol (6%) on average, 13 of them by over 10, and by at most 26. Converging and vibrating the structures again in a triple-zeta basis on every atom moved 21 smaller cases' barriers by 1.2 kJ/mol (1.4%) on average, and by at most 4. The forces leave out the grid's response. Adding it, on a finer grid, moved 34 structures' free energies by 0.3 kJ/mol on average (0.4% of a typical barrier), and by at most 3.", "separate_reactants": {"about": "The zero of every level is the cluster alone at 1 mol/L, and the etchant together with its waters at 1 mol/L, each in the continuum.", "cluster": {"centre": "P2", "centre's_charge": 1.99, "centre's_neighbours": [{"atoms": "P2–F4", "group": "F, which leaves", "length_ang": 1.624, "bond_order": 0.55, "charge": -0.58, "hydrogen_bonds_accepted": 0}, {"atoms": "P2–O1", "group": "O", "length_ang": 1.492, "bond_order": 1.14, "charge": -1.13, "hydrogen_bonds_accepted": 0, "angle_from_the_leaving_atom": 107}, {"atoms": "P2–O3", "group": "O", "length_ang": 1.492, "bond_order": 1.14, "charge": -1.13, "hydrogen_bonds_accepted": 0, "angle_from_the_leaving_atom": 107}, {"atoms": "P2–H5", "group": "H", "length_ang": 1.399, "bond_order": 0.8, "charge": -0.15, "angle_from_the_leaving_atom": 98}], "highest_filled_eV": -10.501, "lowest_empty_eV": 1.275}, "etchant_with_its_waters": {"molecules": "H₃O⁺ + 3 H₂O", "highest_filled_eV": -12.24, "imaginary_modes_counted_as_real_per_cm": ["30i"]}}, "mechanism": "associative: the centre takes a new group, and the bond breaks afterwards", "lowest_path_found": [{"point": "the reactants' complex", "molecules": "HPO₂F⁻ + H₃O⁺ + 3 H₂O", "free_energy_at_25_C_kJ_per_mol": {"PBE0-D3(BJ)": -1.3, "r²SCAN-D4": -3.8, "LC-ωPBE-D3(BJ)": 7.5, "CCSD(T)": 5.5, "ωB97M-V in C-PCM": -9.6}, "energy_without_thermal_terms_by_ωB97M-V_kJ_per_mol": -58.6, "centre": "P2", "centre's_charge": 2.0, "centre's_neighbours": [{"atoms": "P2–F4", "group": "F, which leaves", "length_ang": 1.604, "bond_order": 0.58, "charge": -0.56, "hydrogen_bonds_accepted": 0}, {"atoms": "P2–O1", "group": "O", "length_ang": 1.498, "bond_order": 1.09, "charge": -1.03, "hydrogen_bonds_accepted": 2, "angle_from_the_leaving_atom": 107}, {"atoms": "P2–O3", "group": "O", "length_ang": 1.499, "bond_order": 1.09, "charge": -1.03, "hydrogen_bonds_accepted": 1, "angle_from_the_leaving_atom": 107}, {"atoms": "P2–H9", "group": "H", "length_ang": 1.394, "bond_order": 0.82, "charge": -0.11, "angle_from_the_leaving_atom": 99}]}, {"point": "saddle 1", "what": "Between the two ends of its descents, P2–O7 forms and H15 moves from O7 to O8.", "unstable_mode_per_cm": "649i", "that_mode_mostly_changes": ["O7–H15", "O8–H15"], "free_energy_at_25_C_kJ_per_mol": {"ωB97M-V": 88.2, "PBE0-D3(BJ)": 83.7, "r²SCAN-D4": 79.3, "LC-ωPBE-D3(BJ)": 88.2, "CCSD(T)": 94.6, "ωB97M-V in C-PCM": 72.8}, "energy_without_thermal_terms_by_ωB97M-V_kJ_per_mol": 24.9, "centre": "P2", "centre's_charge": 1.97, "centre's_neighbours": [{"atoms": "P2–F4", "group": "F, which leaves", "length_ang": 1.724, "bond_order": 0.47, "charge": -0.64, "hydrogen_bonds_accepted": 0}, {"atoms": "P2–O1", "group": "OH", "length_ang": 1.62, "bond_order": 0.74, "charge": -0.83, "hydrogen_bonds_accepted": 1, "angle_from_the_leaving_atom": 89}, {"atoms": "P2–O3", "group": "O", "length_ang": 1.498, "bond_order": 1.11, "charge": -1.05, "hydrogen_bonds_accepted": 1, "angle_from_the_leaving_atom": 97}, {"atoms": "P2–O7", "group": "OH", "length_ang": 1.841, "bond_order": 0.45, "charge": -0.77, "hydrogen_bonds_accepted": 1, "angle_from_the_leaving_atom": 169}, {"atoms": "P2–H9", "group": "H", "length_ang": 1.388, "bond_order": 0.82, "charge": -0.1, "angle_from_the_leaving_atom": 87}], "other_changing_bonds": [{"atoms": "O7–H15", "length_ang": 1.213, "bond_order": 0.42}, {"atoms": "O8–H15", "length_ang": 1.207, "bond_order": 0.42}]}, {"point": "intermediate 1", "what": "an adduct", "molecules": "H₃PO₃F⁻ + H₃O⁺ + 2 H₂O", "free_energy_at_25_C_kJ_per_mol": {"ωB97M-V": 87.7, "PBE0-D3(BJ)": 84.4, "r²SCAN-D4": 81.0, "LC-ωPBE-D3(BJ)": 87.8, "CCSD(T)": 94.0, "ωB97M-V in C-PCM": 73.1}, "energy_without_thermal_terms_by_ωB97M-V_kJ_per_mol": 19.0, "centre": "P2", "centre's_charge": 1.97, "centre's_neighbours": [{"atoms": "P2–F4", "group": "F, which leaves", "length_ang": 1.807, "bond_order": 0.4, "charge": -0.68, "hydrogen_bonds_accepted": 0}, {"atoms": "P2–O1", "group": "O", "length_ang": 1.519, "bond_order": 1.03, "charge": -1.02, "hydrogen_bonds_accepted": 1, "angle_from_the_leaving_atom": 92}, {"atoms": "P2–O3", "group": "OH", "length_ang": 1.704, "bond_order": 0.6, "charge": -0.88, "hydrogen_bonds_accepted": 1, "angle_from_the_leaving_atom": 171}, {"atoms": "P2–O7", "group": "OH", "length_ang": 1.626, "bond_order": 0.74, "charge": -0.83, "hydrogen_bonds_accepted": 1, "angle_from_the_leaving_atom": 86}, {"atoms": "P2–H9", "group": "H", "length_ang": 1.39, "bond_order": 0.83, "charge": -0.1, "angle_from_the_leaving_atom": 82}]}, {"point": "saddle 2", "what": "Between the two ends of its descents, H14 moves from O6 to O1.", "unstable_mode_per_cm": "138i", "that_mode_mostly_changes": ["O1–H14", "O6–H14"], "free_energy_at_25_C_kJ_per_mol": {"ωB97M-V": 74.9, "PBE0-D3(BJ)": 71.5, "r²SCAN-D4": 68.5, "LC-ωPBE-D3(BJ)": 73.1, "CCSD(T)": 80.7, "ωB97M-V in C-PCM": 55.8}, "energy_without_thermal_terms_by_ωB97M-V_kJ_per_mol": 19.7, "note": "By ωB97M-V, with the thermal terms, it lies under a neighbouring minimum, and so is no barrier from that side.", "centre": "P2", "centre's_charge": 1.98, "centre's_neighbours": [{"atoms": "P2–F4", "group": "F, which leaves", "length_ang": 1.791, "bond_order": 0.42, "charge": -0.67, "hydrogen_bonds_accepted": 0}, {"atoms": "P2–O1", "group": "O", "length_ang": 1.526, "bond_order": 0.99, "charge": -0.98, "hydrogen_bonds_accepted": 1, "angle_from_the_leaving_atom": 91}, {"atoms": "P2–O3", "group": "OH", "length_ang": 1.702, "bond_order": 0.6, "charge": -0.87, "hydrogen_bonds_accepted": 1, "angle_from_the_leaving_atom": 173}, {"atoms": "P2–O7", "group": "OH", "length_ang": 1.615, "bond_order": 0.77, "charge": -0.85, "hydrogen_bonds_accepted": 0, "angle_from_the_leaving_atom": 87}, {"atoms": "P2–H9", "group": "H", "length_ang": 1.39, "bond_order": 0.82, "charge": -0.11, "angle_from_the_leaving_atom": 83}], "other_changing_bonds": [{"atoms": "O1–H14", "length_ang": 1.292, "bond_order": 0.34}, {"atoms": "O6–H14", "length_ang": 1.131, "bond_order": 0.49}], "other_imaginary_modes_counted_as_real_per_cm": ["64i"]}, {"point": "intermediate 2", "what": "an adduct", "molecules": "H₄PO₃F + 3 H₂O", "free_energy_at_25_C_kJ_per_mol": {"ωB97M-V": 49.8, "PBE0-D3(BJ)": 52.8, "r²SCAN-D4": 51.3, "LC-ωPBE-D3(BJ)": 51.8, "CCSD(T)": 51.9, "ωB97M-V in C-PCM": 25.2}, "energy_without_thermal_terms_by_ωB97M-V_kJ_per_mol": -13.8, "centre": "P2", "centre's_charge": 1.99, "centre's_neighbours": [{"atoms": "P2–F4", "group": "F, which leaves", "length_ang": 1.753, "bond_order": 0.44, "charge": -0.65, "hydrogen_bonds_accepted": 0}, {"atoms": "P2–O1", "group": "OH", "length_ang": 1.664, "bond_order": 0.67, "charge": -0.9, "hydrogen_bonds_accepted": 0, "angle_from_the_leaving_atom": 172}, {"atoms": "P2–O3", "group": "OH", "length_ang": 1.585, "bond_order": 0.83, "charge": -0.87, "hydrogen_bonds_accepted": 0, "angle_from_the_leaving_atom": 90}, {"atoms": "P2–O8", "group": "OH", "length_ang": 1.585, "bond_order": 0.83, "charge": -0.87, "hydrogen_bonds_accepted": 0, "angle_from_the_leaving_atom": 90}, {"atoms": "P2–H9", "group": "H", "length_ang": 1.389, "bond_order": 0.82, "charge": -0.1, "angle_from_the_leaving_atom": 84}]}, {"point": "saddle 3", "what": "Between the two ends of its descents, P2–F4 breaks, H14 moves from O8 to O6 and H18 moves from O6 to F4.", "unstable_mode_per_cm": "137i", "that_mode_mostly_changes": ["P2–F4", "F4–H18"], "free_energy_at_25_C_kJ_per_mol": {"ωB97M-V": 67.8, "PBE0-D3(BJ)": 70.1, "r²SCAN-D4": 64.3, "LC-ωPBE-D3(BJ)": 71.4, "CCSD(T)": 73.8, "ωB97M-V in C-PCM": 42.9}, "energy_without_thermal_terms_by_ωB97M-V_kJ_per_mol": 5.9, "centre": "P2", "centre's_charge": 1.99, "centre's_neighbours": [{"atoms": "P2–F4", "group": "F, which leaves", "length_ang": 2.082, "bond_order": 0.23, "charge": -0.68, "hydrogen_bonds_accepted": 2}, {"atoms": "P2–O1", "group": "OH", "length_ang": 1.613, "bond_order": 0.75, "charge": -0.87, "hydrogen_bonds_accepted": 0, "angle_from_the_leaving_atom": 168}, {"atoms": "P2–O3", "group": "OH", "length_ang": 1.555, "bond_order": 0.88, "charge": -0.86, "hydrogen_bonds_accepted": 0, "angle_from_the_leaving_atom": 87}, {"atoms": "P2–O8", "group": "OH", "length_ang": 1.565, "bond_order": 0.86, "charge": -0.85, "hydrogen_bonds_accepted": 0, "angle_from_the_leaving_atom": 86}, {"atoms": "P2–H9", "group": "H", "length_ang": 1.38, "bond_order": 0.84, "charge": -0.06, "angle_from_the_leaving_atom": 74}], "other_changing_bonds": [{"atoms": "F4–H18", "length_ang": 1.75, "bond_order": 0.08}]}, {"point": "the products' complex", "molecules": "H₃PO₃ + F⁻ + H₃O⁺ + 2 H₂O", "free_energy_at_25_C_kJ_per_mol": {"ωB97M-V": -0.7}, "energy_without_thermal_terms_by_ωB97M-V_kJ_per_mol": -55.7, "centre": "P2", "centre's_charge": 1.97, "centre's_neighbours": [{"atoms": "P2–F4", "group": "F, which leaves", "length_ang": 4.172, "bond_order": 0, "charge": -0.6, "hydrogen_bonds_accepted": 3}, {"atoms": "P2–O1", "group": "OH", "length_ang": 1.568, "bond_order": 0.84, "charge": -0.89, "hydrogen_bonds_accepted": 0}, {"atoms": "P2–O3", "group": "OH", "length_ang": 1.568, "bond_order": 0.84, "charge": -0.89, "hydrogen_bonds_accepted": 0}, {"atoms": "P2–O8", "group": "O", "length_ang": 1.5, "bond_order": 1.09, "charge": -1.03, "hydrogen_bonds_accepted": 1}, {"atoms": "P2–H9", "group": "H", "length_ang": 1.39, "bond_order": 0.85, "charge": -0.08}]}], "barrier": {"range_over_the_methods_kJ_per_mol": 11.8, "that_range_as_percent_of_ωB97M-V's_barrier": 13, "by_ωB97M-V_it_runs": "from the separate reactants to saddle 1", "its_parts_by_ωB97M-V_kJ_per_mol": {"energy_in_a_vacuum": -430.5, "the_continuum": 455.3, "zero_point_energy": 6.4, "thermal_enthalpy": -6.0, "minus_T_times_entropy": 62.9}, "the_same_rise_by_the_structures'_B3LYP-D4_kJ_per_mol": 100.7}, "rates": [{"celsius": 25, "barrier_by_ωB97M-V_kJ_per_mol": 88.2, "log10_of_the_rate_per_second_with_1_mol_per_L_of_etchant": {"ωB97M-V": -2.7, "PBE0-D3(BJ)": -2.2, "r²SCAN-D4": -2.1, "LC-ωPBE-D3(BJ)": -2.7, "CCSD(T)": -3.8, "ωB97M-V in C-PCM": -1.7}, "log10_of_the_dilute_rate_constant_from_the_separate_reactants_by_ωB97M-V_L_per_mol_s": -2.7}, {"celsius": 80, "barrier_by_ωB97M-V_kJ_per_mol": 99.3, "log10_of_the_rate_per_second_with_1_mol_per_L_of_etchant": {"ωB97M-V": -1.8, "PBE0-D3(BJ)": -1.2, "r²SCAN-D4": -0.7, "LC-ωPBE-D3(BJ)": -1.8, "CCSD(T)": -2.8, "ωB97M-V in C-PCM": 0.5}}, {"celsius": 160, "barrier_by_ωB97M-V_kJ_per_mol": 115.1, "log10_of_the_rate_per_second_with_1_mol_per_L_of_etchant": {"ωB97M-V": -0.9, "PBE0-D3(BJ)": -0.4, "r²SCAN-D4": 0.1, "LC-ωPBE-D3(BJ)": -0.9, "CCSD(T)": -1.7, "ωB97M-V in C-PCM": 0.9}}], "net_reaction": {"about": "That bond's reaction with the neutral reagent, between separate molecules in the continuum with no explicit water, each at 1 mol/L but for water, which is pure. Against eight measured equilibria, ωB97M-V's net reactions are 28 kJ/mol (109%) too favourable for the four in which HF replaces a borate's OH, and 6 (47%) off on average for the rest. Against the NBS tables (Wagman et al., J. Phys. Chem. Ref. Data 11, Suppl. 2, 1982), ωB97M-V in SMD hydrates a lone HF 14 kJ/mol (43%) too weakly, and a water 4 kJ/mol (16%) too strongly, which by itself makes the side with HF too high.", "smiles": "O + O=[PH]([O-])F >> F + O=[PH]([O-])O", "free_energy_at_25_C_kJ_per_mol": {"ωB97M-V": 30.7, "PBE0-D3(BJ)": 28.6, "r²SCAN-D4": 32.3, "LC-ωPBE-D3(BJ)": 29.5, "CCSD(T)": 28.1, "ωB97M-V in C-PCM": 29.2}, "energy_without_thermal_terms_by_ωB97M-V_kJ_per_mol": 37.6}, "other_saddles_or_held_points": {"about": "These are the structures' own B3LYP-D4 energies, with no thermal terms, above the reactants' complex. None is on the paths above.", "list": [{"between": ["the reactants' complex", "intermediate 2"], "is_a_saddle": true, "energy_kJ_per_mol": 101.5, "changing_bonds_ang": ["O–H 1.49", "O–H 1.24", "O–H 1.18", "O–H 1.04"]}, {"between": ["the reactants' complex", "the products' complex"], "is_a_saddle": true, "energy_kJ_per_mol": 120.2, "changing_bonds_ang": ["P–F 2.13", "P–O 2.02", "F–H 1.25", "O–H 1.12", "O–H 1.03", "O–H 1.53"]}]}, "starts_in_the_search": 8977, "series": ["O=[PH:1]([O-])[F:2] with each etchant"], "structures_ang": {"the separate cluster": ["O 1.458 -0.504 0.051", "P 0.041 -0.063 -0.096", "O -0.475 0.450 -1.398", "F -0.190 1.123 0.990", "H -0.835 -1.006 0.453"], "the reactants' complex": ["O 0.656 1.419 0.949", "P 1.279 1.866 -0.337", "O 0.622 1.504 -1.635", "F 2.757 1.244 -0.375", "O -1.292 -0.199 -1.485", "O -2.027 0.787 0.780", "O 0.804 -1.288 1.553", "O -0.082 -2.324 -0.776", "H 1.602 3.223 -0.306", "H -1.714 0.129 -0.611", "H -0.841 -1.101 -1.246", "H -0.523 0.465 -1.632", "H -2.260 0.127 1.452", "H -1.100 1.060 0.988", "H 0.796 -0.317 1.376", "H 1.722 -1.496 1.785", "H 0.276 -2.032 0.108", "H -0.675 -3.068 -0.588"], "saddle 1": ["O 1.084 -1.313 -0.712", "P 1.216 -0.977 0.867", "O 1.298 0.439 1.349", "F 2.914 -1.255 0.768", "O -0.542 0.239 -2.488", "O -0.304 2.559 0.942", "O -0.623 -1.027 0.948", "O -1.821 0.730 -0.205", "H 1.168 -2.075 1.715", "H -0.999 -0.322 -3.134", "H 0.055 -0.366 -2.000", "H 1.954 -1.464 -1.122", "H -0.627 2.889 1.794", "H -1.474 0.647 -1.138", "H -1.250 -0.165 0.369", "H -0.985 -1.895 0.702", "H 0.315 1.813 1.163", "H -1.380 1.545 0.181"], "intermediate 1": ["O -0.127 -0.052 1.702", "P -0.850 1.085 1.002", "O 0.433 1.511 -0.037", "F -2.333 0.869 2.011", "O -0.787 -1.579 -1.634", "O 0.999 -1.727 0.248", "O -1.805 0.767 -0.276", "O 2.634 0.043 -0.686", "H -0.903 2.368 1.535", "H -1.246 -0.780 -1.297", "H -1.465 -2.272 -1.663", "H 0.325 -1.801 -0.510", "H 1.764 -1.175 -0.134", "H 0.534 -1.042 0.918", "H -2.712 0.557 0.010", "H 0.214 2.263 -0.610", "H 1.933 0.704 -0.459", "H 3.392 0.261 -0.122"], "saddle 2": ["O -1.075 -0.387 0.928", "P -1.246 1.130 0.930", "O 0.005 1.453 -0.178", "F -2.632 1.004 2.057", "O 0.052 -2.412 -2.503", "O 0.714 -1.698 -0.045", "O -0.519 2.031 2.056", "O 2.449 0.263 -0.165", "H -2.182 1.762 0.120", "H -0.357 -1.675 -2.986", "H -0.624 -3.109 -2.501", "H 0.463 -1.965 -0.981", "H 1.500 -1.071 -0.110", "H -0.119 -1.061 0.379", "H -1.053 2.090 2.867", "H 0.034 2.393 -0.423", "H 2.942 0.408 0.657", "H 1.648 0.841 -0.101"], "intermediate 2": ["O -3.449 -0.650 0.192", "P -1.953 -0.219 -0.395", "O -1.291 -1.623 -0.075", "F -0.499 0.280 -1.237", "O 2.577 0.393 0.160", "O 0.573 2.135 0.984", "O 1.290 -2.033 -0.276", "O -1.735 0.933 0.673", "H -2.562 0.032 -1.617", "H 3.299 0.320 0.806", "H 1.788 -1.190 -0.153", "H 3.005 0.716 -0.650", "H 1.313 1.557 0.683", "H -0.831 1.384 0.686", "H -0.296 -1.708 -0.228", "H 1.559 -2.361 -1.149", "H -3.450 -0.917 1.126", "H 0.664 2.952 0.470"], "saddle 3": ["O -2.880 -0.029 1.682", "P -1.642 0.169 0.667", "O -0.741 -1.020 1.105", "F -0.337 0.401 -0.939", "O 1.086 -1.303 -2.344", "O 0.982 2.462 -0.065", "O 1.624 -1.571 0.307", "O -1.175 1.595 1.112", "H -2.418 0.045 -0.466", "H 0.495 -0.612 -1.952", "H 1.605 -1.603 -0.683", "H 1.731 -0.816 -2.880", "H 1.792 2.268 0.433", "H -0.325 1.978 0.710", "H 0.202 -1.175 0.719", "H 1.833 -2.473 0.597", "H -2.657 0.012 2.628", "H 0.824 1.674 -0.633"], "the products' complex": ["O 2.031 -0.570 0.665", "P 1.768 -0.483 -0.878", "O 1.506 1.011 -1.276", "F -1.975 0.337 0.773", "O -0.378 2.291 -0.112", "O -1.809 -1.095 -1.083", "O 0.037 -0.601 2.263", "O 0.719 -1.436 -1.367", "H 3.014 -0.740 -1.437", "H -0.035 2.791 0.646", "H -1.006 1.631 0.271", "H 0.746 1.518 -0.796", "H -0.808 -1.230 -1.234", "H -2.162 -0.662 -1.878", "H -0.181 -1.502 2.550", "H -0.758 -0.280 1.772", "H 1.214 -0.604 1.296", "H -1.923 -0.377 -0.174"]}, "run_times": ["search by a learned potential (OrbMol-v2) plus a model of solvation, 3 runs (13 to 18 atoms): 116 to 1,120 s each on 16 vCPUs (AMD EPYC, Intel Xeon).", "convergence of saddles, with the descents to their ends, by B3LYP-D4 in C-PCM water, in PySCF, 5 runs (18 atoms): 1,066 to 2,121 s each on 4 vCPUs (AMD EPYC, Intel Xeon).", "relaxation of the lowest candidates by B3LYP-D4 in C-PCM water, in PySCF, 11 runs (2 to 18 atoms): 12 to 960 s each on 4 vCPUs (AMD EPYC, Intel Xeon).", "vibrations by B3LYP-D4 in C-PCM water, in PySCF, 7 runs (18 atoms): 186 to 362 s each on 16 vCPUs (AMD EPYC).", "def2-TZVPD single points in PySCF, in four functionals in SMD water, and in ωB97M-V also in C-PCM and a vacuum, 16 runs (2 to 18 atoms): 11 to 494 s each on 4 vCPUs (AMD EPYC, Intel Xeon).", "search by a learned potential (OrbMol-v2) plus a model of solvation, 4 runs (2 to 6 atoms): 10 to 21 s each on 4 vCPUs (AMD EPYC).", "vibrations by B3LYP-D4 in C-PCM water, in PySCF, 5 runs (2 to 13 atoms): 7 to 149 s each on 4 vCPUs (AMD EPYC, Intel Xeon)."]}